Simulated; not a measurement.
{"formula": "Ga3O3(PO4)", "space_group": "R3m", "property": "point defect", "of": {"defect": "Sn on Ga's site"}, "method": {"name": "HSE06 supercell at one k-point, with the atoms held where r²SCAN left them after a search in PBEsol, and corrected for its size", "program": "VASP 6.6.1, with our DFT code for the band gap and the permittivities, and pydefect 0.10.1 for the correction", "known_error": "Twenty donors' levels were 0.13 eV from measured ones on average, but the eight deeper than 0.1 eV were 0.3 off and the worst 1.2."}, "notes": ["Charges from +1 to −1 were calculated, in a supercell of 88 atoms whose images lie 10.2 Å apart. There, at one mean-value k-point, away from Γ, VASP relaxed eleven defect structures with PBEsol, and then, with r²SCAN, the best at each charge that the defect held. A relaxation stops, often at its first step in the second functional, once it is predicted to gain under 4 meV more in the first or 8 meV in the second, and that gain is counted. One that runs out of steps may have up to 50 meV left. The size correction (after Kumagai and Oba) uses a static permittivity of 7.6 to 9.4 by axis.", "Only the nearest neighbours are listed, so longer bonds may be left out.", "The remaining notes are on the crystal's structure and ground state.", "The gap in r²SCAN is typically 20 to 30% too narrow, by our tests."], "caution": "Some of these results are doubtful; see the notes after them.", "values": {"host_band_gap_eV": 5.43, "stable_charges": null, "transition_levels": [{"charges": "+1/-1", "above_valence_band_eV": null, "below_conduction_band_eV": null}]}, "structure": {"cell": {"a": 7.904, "c": 6.739}, "sites": [["Ga", "9b", 0.1299, 0.8701, 0], ["P", "3a", 0, 0, 0.5894], ["O", "3a", 0, 0, 0.8238], ["O", "9b", 0.207, 0.793, 0.772], ["O", "9b", 0.2265, 0.7735, 0.1965]], "relaxed_in": "r²SCAN", "starting_structure": "a measured one from the Crystallography Open Database"}, "ground_state": {"method": "r²SCAN", "program": "our DFT code", "energy_above_hull_meV_per_atom": 0, "magnetic_order": "none"}, "notes_on_the_results": {"notes": ["VASP then ran HSE06 on three of the defect's structures and on the perfect cell, with the atoms held. Those are the states that were stable in r²SCAN or might become so, and the hybrid hasn't tested any other charge. The valence-band top is the perfect cell's highest level, moved by r²SCAN's step from its k-point to the true top, and the gap of 5.4 eV is HSE06's by our DFT code.", "As the Fermi level rises through the gap, the defect's charge seems to go from +1 to −1. (+1/−1) isn't settled: at a charge of 0, the study in r²SCAN, with self-interaction taken out, traps its electron, and the hybrid binds it less than that study does, and by under 0.6 eV if at all, on a structure from that study. Whatever that state's energy, the charges +1 and −1 cross 4.89 eV above the valence-band top and 0.54 eV below the conduction-band bottom, so the donor level is at least that deep. The charge of −1 may not be stable at all, since the state at a charge of 0 may lie lower.", "Counting from the valence-band top, the study from r²SCAN's energies, in the same gap, has (+1/0) at 4.34 eV; (0/−1) unsettled at 5.35 eV. That study's energy at a charge of 0 isn't plain r²SCAN's, whose self-interaction tends to spread a carrier. The trapped electron's energy is taken from its orbital, as calculated in the same structure without that carrier. Not all of that study's levels are settled.", "At a charge of +1, it has 5 O at 1.96 to 2.12 Å, where Ga had 5 O at 1.86 to 2.14 Å. At a charge of −1, it has 5 O at 2.17 to 2.37 Å, where Ga had 5 O at 1.86 to 2.14 Å, and lies 0.3 Å off the site, and 2 O atoms have moved 0.7 to 0.8 Å off their sites.", "With self-interaction taken out, the study in r²SCAN traps an electron 1.09 eV from the conduction-band bottom, at a charge of 0. Methods can differ by half an eV or more on such a carrier, even on one structure.", "These further numbers aren't settled. A state at a charge of 0 isn't counted, since a carrier is bound less than in r²SCAN with its self-interaction taken out. If it is counted, then by HSE06's own states, at +1, 0 and −1, the metastable (+1/0) lies 0.48 eV below the conduction-band bottom.", "HSE06 often makes so wide a gap too narrow, by a few tenths of an eV or, in the widest, by over 2 eV, so levels may lie further from one edge or both than is given, and one just inside the true gap may be missed."]}, "run_times": {"this_property": ["Our DFT code, r²SCAN single point (11 atoms, 100 k-points): 9 s on 4 vCPUs (AMD EPYC).", "Our DFT code, HSE06 single point with band energies (11 atoms, 54 k-points, bands at 3 k-points): 27 s on 16 vCPUs (AMD EPYC).", "Our DFT code, r²SCAN single point with band energies (11 atoms, 160 k-points, bands at 4 k-points): 14 s on 4 vCPUs (AMD EPYC).", "Our DFT code, r²SCAN DFPT Γ-point phonons, permittivity and Born charges with their ground state (11 atoms, 100 k-points, further k-points of its own for the field's response): 19 s on 16 vCPUs (AMD EPYC).", "pydefect, finite-size charge corrections, 18 runs: 2 to 4 s each on 4 vCPUs, summing to 49 s.", "Its runs, timed or not, include those on the perfect crystal, and the semilocal search for the defect's structures."]}}